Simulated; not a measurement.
{"formula": "BaCo(SeO4)2", "space_group": "R-3", "property": "band gap", "method": {"name": "HSE06, without phonons or spin–orbit coupling", "program": "dft", "known_error": "In our tests on 44 magnetic insulators of 3d metals, HSE06 missed the measured gap, mostly an edge of absorption, by 0.7 eV on average, and was usually too wide."}, "notes": ["The least direct gap is taken within one spin.", "Excitations within a partly filled d shell can absorb light far below this gap.", "Coordinates of k are in the reciprocal axes of the conventional cell.", "The remaining notes are on the crystal's structure and ground state.", "r²SCAN+U can choose the wrong magnetic order, or give one to a crystal that really has none."], "caution": "The crystal's structure or ground state is in some doubt; see the notes after the results.", "structure": {"cell": {"a": 5.044, "c": 22.471}, "sites": [["Ba", "3a", 0, 0, 0], ["Co", "3b", 0, 0, 0.5], ["Se", "6c", 0, 0, 0.2415], ["O", "6c", 0, 0, 0.315], ["O", "18f", 0.0143, 0.3562, 0.8881]], "relaxed_in": "r²SCAN+U (U = 2.3 eV on Co)", "starting_structure": "a calculated one from the Alexandria database"}, "values": {"band_gap_eV": 4.24, "gap_type": "between opposite spins", "valence_top_at": "zone-boundary point k = (0.5, 0, 0.5)", "conduction_bottom_at": "Γ", "least_direct_gap_eV": 4.54, "least_direct_gap_at": "Γ", "sizes_of_the_largest_moments_within_atomic_spheres_μB": {"Co": 2.66}}, "ground_state": {"method": "r²SCAN+U", "program": "dft", "energy_above_hull_meV_per_atom": 23, "band_gap_eV": 3.33, "magnetic_order": "ferromagnetic", "kind_of_order_is_decided_in_this_method": false}, "notes_on_the_results": {"notes": ["The valence top is in the minority spin, and the conduction bottom in the other.", "The remaining notes are on the crystal's structure and ground state.", "The magnetic order is undecided, since the lowest states are too close to rank with confidence."]}, "run_times": {"this_property": ["HSE06 single point (12 atoms, 32 k-points, spin-polarised): 15 s on 16 vCPUs (AMD EPYC)."]}}